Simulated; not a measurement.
{"formula": "Y6GaSe4", "space_group": "Cmcm", "property": "electric field gradients and quadrupole couplings", "method": {"name": "r²SCAN+rVV10", "program": "dft", "known_error": "In our tests on 74 crystals, none a known magnet or with a U, 83 quadrupole couplings lay typically 10% from the measured ones, but small ones can be far off, and in four salts with nearly degenerate d orbitals Fe's Mössbauer splittings were mostly 1.6 to 3 times too large."}, "notes": ["The gradients are for atoms at rest. Vzz is the tensor's principal value of largest size. A coupling is the size of eQVzz/h, for the isotope's tabulated quadrupole moment Q (Stone, IAEA, INDC(NDS)-0833, 2021). A site's number counts its element's sites in the structure's order.", "The gradients are those of the magnetic state, whose order, uneven filling of the orbitals or slight distortion can give a site a gradient or an asymmetry that the structure's symmetry forbids. Where it makes a site's atoms differ, the largest is given. An NQR line leaves out the hyperfine field of that order, which would split it."], "caution": "Some of these results are doubtful; see the notes after them.", "structure": {"cell": {"a": 3.996, "b": 13.305, "c": 20.57}, "sites": [["Y", "4a", 0, 0, 0], ["Y", "4c", 0, 0.1646, 0.25], ["Y", "8f", 0, 0.2678, 0.5972], ["Y", "8f", 0, 0.4441, 0.1671], ["Ga", "4c", 0, 0.8269, 0.25], ["Se", "8f", 0, 0.0846, 0.1241], ["Se", "8f", 0, 0.3578, 0.037]], "relaxed_in": "r²SCAN+rVV10", "starting_structure": "a calculated one from the Alexandria database"}, "values": {"sites": {"Y1": {"Vzz_1e21_V_per_m2": -2.34, "asymmetry": 0.25}, "Y2": {"Vzz_1e21_V_per_m2": -2.43, "asymmetry": 0.23}, "Y3": {"Vzz_1e21_V_per_m2": 0.85, "asymmetry": 0.28}, "Y4": {"Vzz_1e21_V_per_m2": -2.62, "asymmetry": 0.86}, "Ga": {"Vzz_1e21_V_per_m2": -2.28, "asymmetry": 0.6, "Vzz_axis": "along b", "isotope": "69Ga", "quadrupole_coupling_size_MHz": 9.42, "highest_NQR_line_MHz": 4.99}, "Se1": {"Vzz_1e21_V_per_m2": -3.02, "asymmetry": 0.05}, "Se2": {"Vzz_1e21_V_per_m2": 1.89, "asymmetry": 0.14}}}, "ground_state": {"method": "r²SCAN+rVV10", "program": "dft", "energy_above_hull_meV_per_atom": 42, "magnetic_order": "ferromagnetic", "kind_of_order_is_decided_in_this_method": false}, "notes_on_the_results": {"notes": ["By Löwdin's projections, Ga's p orbital along the axis of Vzz holds 0.97 electrons, and the two across it 0.90 each on average. These counts move charge from anions to cations, so they compare only between sites with like neighbours, and to about 0.03 electron. In our tests an imbalance of under 0.2 electron followed the gradient poorly.", "At Y1, Y2, Y3, Y4, Se1 and Se2, a coarser mesh of k-points may change the gradient by up to a quarter, or by 0.04 × 10²¹ V/m² where it is small.", "Where the asymmetry is near 1, Vzz's sign and axis say little.", "The remaining notes are on the crystal's structure and ground state.", "The magnetic order is undecided, since the lowest states are too close to rank with confidence. DFT often gives a metal weak moments that the real one lacks, so this one's may not be real."]}, "run_times": {"this_property": ["r²SCAN+rVV10 single point with electric field gradients, 2 runs (22 atoms, spin-polarised): 4.1 min (160 k-points) and 6.8 min (384 k-points) on 16 vCPUs (Intel Xeon).", "r²SCAN+rVV10 single point (22 atoms, 160 k-points, spin-polarised): 3.6 min on 16 vCPUs (Intel Xeon).", "Together these used 3.9 vCPU-hours."]}}